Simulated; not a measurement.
{"formula": "C10H10N6O", "space_group": "C2/c", "property": "orbital make-up of the electronic states", "method": {"name": "r²SCAN+rVV10, with Löwdin's projections of the states", "program": "our DFT code", "known_error": "In our tests on 61 crystals, our DFT code and VASP agreed within 0.05 eV on a centre and 1 point on a share nine times in ten, but another choice of orbitals often changes a share by 10 to 60% of itself, and typically moves a centre by 0.1 eV, or by 0.3 for an early metal's d and 0.7 for a metal's p."}, "notes": ["Our DFT code projects the states on free atoms' orbitals, made orthogonal by Löwdin's method, and our own script averages over energy, so counts and shares are approximate.", "A shell's centre is the mean energy of the middle 80% of its filled states, over all its element's atoms, and its marks are the means around their 10% and 90% points. Its count includes its share of the bonds, so a formally empty shell has one too.", "Energies are from the valence-band top, and states are counted down to −12 eV. A shell may have gaps between its marks, so its centre is a mean and needn't be a level. Weight in a distant band can pull a mark far out, and the centre too.", "The shares of the highest filled and the lowest empty state are means over any states that are degenerate with them. Those within 0.3 eV can differ, since a flatter band nearby can outweigh that state.", "The rest of the states lies in shells that aren't named, such as most elements' outer s, or in no orbital, as between the atoms.", "The remaining notes are on the crystal's structure and ground state.", "In a crystal of molecules, the gap in r²SCAN+rVV10 was typically 35 to 45% narrower than by G₀W₀ in our tests."], "caution": "Some of these results are doubtful; see the notes after them.", "values": {"filled_shells": {"C 2p": {"electrons_per_atom": 2.7, "centre_eV": -5.13, "lower_mark_eV": -10.1, "upper_mark_eV": -0.9}, "H 1s": {"electrons_per_atom": 0.6, "centre_eV": -6.45, "lower_mark_eV": -10.0, "upper_mark_eV": -3.6}, "O 2p": {"electrons_per_atom": 5.1, "centre_eV": -3.0, "lower_mark_eV": -7.0, "upper_mark_eV": -0.9}, "N 2p": {"electrons_per_atom": 3.4, "centre_eV": -4.55, "lower_mark_eV": -10.6, "upper_mark_eV": -1.0}}, "shares_within_0.3_eV_of_the_valence_band_top_percent": {"C 2p": 69, "N 2p": 28, "O 2p": 1, "the rest": 2}, "shares_within_0.3_eV_of_the_conduction_band_bottom_percent": {"C 2p": 83, "N 2p": 12, "the rest": 4}, "shares_of_the_highest_filled_state_percent": {"C 2p": 70, "N 2p": 27, "O 2p": 1, "the rest": 2}, "shares_of_the_lowest_empty_state_percent": {"C 2p": 83, "N 2p": 14, "the rest": 4}}, "structure": {"cell": {"a": 13.612, "b": 9.368, "c": 7.896, "beta": 100.22}, "sites": [["C", "8f", 0.0214, 0.1459, -0.0033], ["C", "8f", 0.0651, 0.1003, 0.4503], ["C", "8f", 0.0859, 0.045, 0.9478], ["C", "8f", 0.1871, 0.213, 0.8042], ["C", "8f", 0.2386, 0.4821, 0.0992], ["H", "8f", 0.0389, 0.2588, -0.0044], ["H", "8f", 0.0522, 0.4856, 0.2209], ["H", "8f", 0.1145, 0.1763, 0.4044], ["H", "8f", 0.13, 0.2941, 0.7758], ["H", "8f", 0.2243, 0.4168, 0.5345], ["O", "4e", 0, 0.5478, 0.25], ["N", "8f", 0.1737, 0.0904, 0.8905], ["N", "8f", 0.1765, 0.4097, 0.1748], ["N", "8f", 0.224, 0.2854, 0.2374]], "relaxed_in": "r²SCAN+rVV10", "starting_structure": "a measured one from the Crystallography Open Database"}, "ground_state": {"method": "r²SCAN+rVV10", "program": "our DFT code", "energy_above_hull_meV_per_atom": 241, "magnetic_order": "none"}, "notes_on_the_results": {"notes": ["What a shell has below the lowest energy that is counted, as in the 2s bands of N, O and F, is left out, so its count can be short. That limit may run through a band here, so the marks and centres of C 2p, H 1s and N 2p may depend on it.", "The remaining notes are on the crystal's structure and ground state.", "Its volume ends 7% smaller than in the measured structure from which it began. The calculation leaves out thermal and zero-point expansion."]}, "run_times": {"this_property": ["Our DFT code, r²SCAN+rVV10 single point with density of states (54 atoms, 4×4×4 k-mesh, 448-point k-mesh for the density of states): 70 s on 16 vCPUs (AMD EPYC)."]}}